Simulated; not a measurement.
{"formula": "RhTe2", "space_group": "P-3m1", "property": "vacancy", "of": {"defect": "Rh vacancy", "charge": 0}, "method": {"name": "r²SCAN+rVV10 supercell, relaxed in a fixed cell", "program": "dft", "known_error": "In 25 pure metals the vacancy's energy was 0.3 eV from the measured one on average and up to 1.1 eV off; no alloy or metallic compound was checked, and of magnetic compounds only two oxides, whose O vacancies were 0.3 and 0.9 eV too high."}, "notes": ["It is in a supercell of 54 atoms that repeats every 11.8 Å.", "In the compound the chemical potential of Rh is at most its element's, and wherever it is lower, the vacancy costs less by as much.", "The values leave out spin–orbit coupling.", "The remaining notes are on the crystal's structure and ground state.", "A real form can lie above another if it is made at high pressure or temperature. DFT can also misrank two forms, as r²SCAN puts rutile above anatase, and hcp Co above bcc."], "structure": {"cell": {"a": 3.922, "c": 5.405}, "sites": [["Rh", "1a", 0, 0, 0], ["Te", "2d", "1/3", "2/3", 0.254]], "relaxed_in": "r²SCAN+rVV10", "starting_structure": "a calculated one from the Materials Project"}, "values": {"formation_energy_with_its_atom_put_in_its_element_eV": 2.28, "the_same_with_no_atom_moved_eV": 2.5, "element_as": "fcc Rh (space group Fm-3m)", "change_of_net_moment_muB": 0.0}, "ground_state": {"method": "r²SCAN+rVV10", "program": "dft", "energy_above_hull_meV_per_atom": 38, "magnetic_order": "none"}, "notes_on_the_results": {"notes": ["Relaxing moves the nearest atoms: 6 Te by 0.12 Å outwards.", "A learned potential (PET-OMat) gave DFT its first guess, and found no other low minimum by pushing the atoms around this vacancy.", "The remaining notes are on the crystal's structure and ground state.", "The crystal lies 38 meV per atom above another structure of this formula, one built by analogy with a form of IrTe₂, in space group C2/m."]}, "run_times": {"this_property": ["The learned potential PET-OMat, relaxations of a supercell with a vacancy (53 atoms, 1 defect position): 23 s on 16 vCPUs (Intel Xeon).", "r²SCAN+rVV10 relaxation in a fixed cell, 2 runs (16 k-points): 39 s (53 atoms, 6 steps) and 71 s (54 atoms, 5 steps) on 16 vCPUs (Intel Xeon).", "r²SCAN+rVV10 single point, 4 runs (53 atoms): from 22 s (16 k-points) to 60 s (5×5×5 k-mesh) on 16 vCPUs (Intel Xeon), summing to 3.2 min.", "r²SCAN+rVV10 single point, 2 runs (3 atoms): 7 s (288 k-points) and 18 s (2,250 k-points) on 4 vCPUs (Intel Xeon).", "Together these used 88 vCPU-minutes.", "Its runs, timed or not, include those on the perfect crystal, but not any shared ones behind its element's energy."]}}